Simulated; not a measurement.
{"formula": "Ni3Cu", "space_group": "P4/mmm", "property": "electric field gradients and quadrupole couplings", "method": {"name": "r²SCAN", "program": "our DFT code", "known_error": "In our tests on 74 crystals, none a known magnet or with a U, 83 quadrupole couplings lay typically 10% from the measured ones, but small ones can be far off, and in four salts with nearly degenerate d orbitals Fe's Mössbauer splittings were mostly 1.6 to 3 times too large."}, "notes": ["The gradients are for atoms at rest. Vzz is the tensor's principal value of largest size. A coupling is the size of eQVzz/h, for the isotope's tabulated quadrupole moment Q (Stone, IAEA, INDC(NDS)-0833, 2021). A site's number counts its element's sites in the structure's order.", "The gradients are those of the magnetic state, whose order, uneven filling of the orbitals or slight distortion can give a site a gradient or an asymmetry that the structure's symmetry forbids. Where it makes a site's atoms differ, the largest is given. An NQR line leaves out the hyperfine field of that order, which would split it.", "The remaining notes are on the crystal's structure and ground state.", "r²SCAN can give a metal moments that are too large, or that the real one lacks, and can choose the wrong order."], "caution": "Some of these results are doubtful; see the notes after them.", "values": {"sites": {"Ni1": {"Vzz_1e21_V_per_m2": 0.77, "asymmetry": 0.0, "isotope": "61Ni", "quadrupole_coupling_size_MHz": 3.01, "highest_NQR_line_MHz": 1.5}, "Ni2": {"Vzz_1e21_V_per_m2": -0.18, "asymmetry": 0.0, "isotope": "61Ni", "quadrupole_coupling_size_MHz": 0.694, "highest_NQR_line_MHz": 0.347}, "Cu": {"Vzz_1e21_V_per_m2": -0.21, "asymmetry": 0.0, "Vzz_axis": "along c", "isotope": "63Cu", "quadrupole_coupling_size_MHz": 1.11, "highest_NQR_line_MHz": 0.554}}}, "structure": {"cell": {"a": 2.475, "c": 7.004}, "sites": [["Ni", "1a", 0, 0, 0], ["Ni", "2h", 0.5, 0.5, 0.2427], ["Cu", "1b", 0, 0, 0.5]], "relaxed_in": "r²SCAN", "starting_structure": "a calculated one from the Alexandria database"}, "ground_state": {"method": "r²SCAN", "program": "our DFT code", "energy_above_hull_meV_per_atom": 32, "magnetic_order": "antiferromagnetic", "kind_of_order_is_decided_in_this_method": false}, "notes_on_the_results": {"notes": ["By Löwdin's projections, Cu's d orbitals hold 9.76 electrons, and dxy + dx²−y² − (dxz + dyz)/2 − dz² is +0.01, with z along the axis of Vzz. These counts move charge from anions to cations, so they compare only between sites with like neighbours, and to about 0.03 electron. A positive imbalance makes Vzz more positive, but uneven p orbitals, which aren't counted, often outweigh it.", "The gradient at Ni1 and Ni2 is less sure than the known error says. In our repeats of gradients over 0.3 × 10²¹ V/m² that passed our other checks, our DFT code's and VASP's sizes differed by over a quarter at 17 of 48 sites of Ni and 12 of 44 of Ir, against 4% of all others.", "At Ni1 and Ni2, a coarser mesh of k-points may change the gradient by up to a quarter, or by 0.04 × 10²¹ V/m² where it is small.", "The remaining notes are on the crystal's structure and ground state.", "Another structure of this formula, one from Alexandria in space group R-3m, lies 6 meV per atom below the crystal.", "The magnetic order is undecided, since the lowest states are too close to rank with confidence."]}, "run_times": {"this_property": ["Our DFT code, r²SCAN single point with electric field gradients, 2 runs (8 atoms, spin-polarised): 28 s (2,166 k-points) and 41 s (4,608 k-points) on 16 vCPUs (AMD EPYC).", "Our DFT code, r²SCAN single point (8 atoms, 2,400 k-points, spin-polarised): 37 s on 16 vCPUs (AMD EPYC).", "Together these used 28 vCPU-minutes."]}}